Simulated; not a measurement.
{"formula": "MgRh4B4", "space_group": "P4_2/nmc", "property": "relaxed structure and formation energy", "method": {"name": "r²SCAN", "program": "dft", "known_error": "On alloys and other crystals with few anions or none in our tests, it missed measured formation enthalpies by 0.05 eV per atom and volumes by 1.5% on average. Its competing phases and elements may have used any of our builds. Put on one zero, their energies agreed within 0.13 meV per atom in nine of ten, but about one magnetic run in fifty ended in another state."}, "notes": ["A learned potential took the relaxation's first steps, and DFT finished it. No distortion of lower symmetry was looked for, except any that an order of spins or orbitals brings, so the crystal may be unstable against one.", "The hull is built from a list of measured and predicted phases of these elements, in the same method. Most of those were relaxed by a learned potential and then loosely by DFT, which in a few left the potential's cell as it was.", "In our tests the cohesive energies of 22 transition metals missed by 0.4 eV per atom on average, and a compound carries its elements' errors in proportion.", "The states at the Fermi level are averaged over about 0.1 eV.", "The formation energy is relative to hcp Mg, fcc Rh and α-rhombohedral B.", "Our list of phases has no other structure of this formula, so none was compared."], "structure": {"origin_choice": 2, "cell": {"a": 5.315, "c": 7.12}, "sites": [["Mg", "2a", 0.75, 0.25, 0.75], ["Rh", "8g", 0.25, 0.5036, 0.598], ["B", "8g", 0.25, 0.0765, 0.8941]], "relaxed_in": "r²SCAN", "before_relaxation": {"source": "a calculated one from the Alexandria database", "space_group": "P4_2/nmc", "origin_choice": 2, "cell": {"a": 5.348, "c": 7.172}, "sites": [["Mg", "2a", 0.75, 0.25, 0.75], ["Rh", "8g", 0.25, 0.5031, 0.5976], ["B", "8g", 0.25, 0.0775, 0.893]]}}, "values": {"formation_energy_eV_per_atom": -0.416, "energy_above_hull_meV_per_atom": 51, "cohesive_energy_eV_per_atom": 5.78, "band_gap_eV": 0.0, "states_at_fermi_level_per_eV_per_atom": 0.25, "unenhanced_sommerfeld_coefficient_mJ_per_K2_per_mol_of_atoms": 0.59, "density_g_per_cm3": 7.91, "volume_Å3_per_atom": 11.17, "magnetic_order": "none", "dimensions_of_bonding": 3, "is_polar": false, "nearest_neighbours_Å": {"B–B": 1.84, "Rh–B": 2.15, "Mg–Rh": 2.8}, "neighbours": {"Mg": "12 Rh (4 at 2.80 and 8 at 3.17 Å) and 12 B (8 at 2.99 and 4 at 3.07 Å)", "Rh": "5 B (1 at 2.15, 2 at 2.17 and 2 at 2.19 Å), 6 Rh at 2.62 to 3.00 Å and 3 Mg (1 at 2.80 and 2 at 3.17 Å)", "B": "1 B at 1.84 Å, 5 Rh (1 at 2.15, 2 at 2.17 and 2 at 2.19 Å) and 3 Mg (2 at 2.99 and 1 at 3.07 Å)"}, "lowest_mixture_of_other_formulas": [{"formula": "RhB", "space_group": "P6_3/mmc", "share_of_atoms": 0.57, "formation_energy_eV_per_atom": -0.435, "structure_is_from": "the Materials Project"}, {"formula": "Mg5Rh8B4", "space_group": "Cmmm", "share_of_atoms": 0.339, "formation_energy_eV_per_atom": -0.604, "structure_is_by_analogy": true}, {"formula": "MgB7", "space_group": "Imma", "share_of_atoms": 0.091, "formation_energy_eV_per_atom": -0.16, "structure_is_from": "the Materials Project"}], "energy_above_that_mixture_meV_per_atom": 51}, "notes_on_the_results": {"notes": ["No lower state came from starting with parallel spins.", "Its electrons could fill whole bands, but these overlap the next by at least 0.80 eV."]}, "run_times": {"relaxation_and_ground_state": ["The learned potential PET-MAD, first guess at the structure, which DFT may not use (18 atoms): 15 s on 4 vCPUs (AMD EPYC).", "r²SCAN single point, 4 runs (18 atoms): from 9 s (54 k-points, spin-polarised) to 22 s (150 k-points, spin-polarised, light settings) on 4 vCPUs, summing to 56 s.", "r²SCAN single point (18 atoms, 490 k-points): 10 s on 16 vCPUs (Intel Xeon).", "r²SCAN relaxation (18 atoms, 192 k-points, 7 steps): 8 s on 16 vCPUs (AMD EPYC).", "r²SCAN single point with band energies (18 atoms, 216 k-points, bands at 123 k-points): 17 s on 16 vCPUs (Intel Xeon).", "Together these used 14 vCPU-minutes."]}}